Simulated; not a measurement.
{"formula": "Rb4MgCdSn2", "space_group": "C2/m", "property": "band gap", "method": {"name": "HSE06, without phonons or spin–orbit coupling, but for the values that name the coupling", "program": "dft", "known_error": "In our tests on 27 semiconductors to which it gave under 1 eV, HSE06 missed the measured gap by 0.2 eV on average."}, "notes": ["The change that spin–orbit coupling makes to the gap is from HSE06 made self-consistent with it.", "Coordinates of k are in the reciprocal axes of the conventional cell."], "structure": {"cell": {"a": 8.902, "b": 11.492, "c": 6.648, "beta": 90.23}, "sites": [["Rb", "8j", 0.1393, 0.3303, 0.7468], ["Mg", "2a", 0, 0, 0], ["Cd", "2c", 0, 0, 0.5], ["Sn", "4i", 0.2507, 0, 0.7508]], "relaxed_in": "r²SCAN", "starting_structure": "a calculated one from the Open Quantum Materials Database"}, "values": {"band_gap_eV": 0.53, "gap_type": "indirect", "valence_top_at": "zone-boundary point k = (0, 1, 0)", "conduction_bottom_at": "Γ", "least_direct_gap_eV": 0.79, "least_direct_gap_at": "Γ", "band_gap_with_spin_orbit_eV": 0.54, "least_direct_gap_with_spin_orbit_eV": 0.8}, "ground_state": {"method": "r²SCAN", "program": "dft", "energy_above_hull_meV_per_atom": 0, "band_gap_eV": 0.39, "band_gap_with_spin_orbit_eV": 0.4, "magnetic_order": "none"}, "run_times": {"this_property": ["HSE06 single point with band energies, 2 runs (8 atoms): 7 s (18 k-points, bands at 1 k-point) and 32 s (48 k-points, bands at 4 k-points) on 16 vCPUs.", "HSE06+SOC single point with band energies (8 atoms, 18 k-points, bands at 1 k-point): 83 s on 16 vCPUs (Intel Xeon).", "Together these used 33 vCPU-minutes."]}}